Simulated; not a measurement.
{"formula": "BaTi5O11", "space_group": "P2_1/c", "property": "point defect", "of": {"defect": "Nb on Ti's site", "site": ["Ti", "4e", 0.4764, 0.5095, 0.7314]}, "method": {"name": "HSE06 supercell at one k-point, with the atoms relaxed from where r²SCAN left them after a search in PBEsol, and corrected for its size, with r²SCAN's changes of energy in a larger supercell of 272 atoms", "program": "VASP 6.6.1, with our DFT code for the band gap and the permittivities, and pydefect 0.10.1 for the correction", "known_error": "Twenty donors' levels were 0.13 eV from measured ones on average, but the eight deeper than 0.1 eV were 0.3 off and the worst 1.2; those tests had no larger supercell and no relaxation in the hybrid."}, "notes": ["Only the nearest neighbours are listed, so longer bonds may be left out. An element's sites are numbered in the order in which the structure lists them.", "In such a compound of Ti, HSE06's gap may be too wide as well as too narrow, and the levels' depths err with it.", "The remaining notes are on the crystal's structure and ground state.", "In a wide-gap oxide of Ti, V, Nb, Ta, Mo or W, the gap in r²SCAN is typically 0 to 15% below the measured edge of absorption, by our tests."], "caution": "Some of these results are doubtful; see the notes after them.", "structure": {"cell": {"a": 7.545, "b": 14.091, "c": 9.939, "beta": 130.28}, "sites": [["Ba", "4e", 0.0344, 0.0823, 0.2346], ["Ti", "4e", 0.0239, 0.661, 0.6559], ["Ti", "4e", 0.2395, 0.1758, 0.6894], ["Ti", "4e", 0.295, 0.6611, 0.0512], ["Ti", "4e", 0.4764, 0.5095, 0.7314], ["Ti", "4e", 0.4906, 0.1743, 0.07], ["O", "4e", 0.0195, 0.6037, 0.84], ["O", "4e", 0.0123, 0.7477, 0.0063], ["O", "4e", 0.2114, 0.5716, 0.6713], ["O", "4e", 0.2346, 0.2394, 0.8709], ["O", "4e", 0.2474, 0.0871, 0.0254], ["O", "4e", 0.2666, 0.7412, 0.8749], ["O", "4e", 0.2809, 0.0833, 0.5835], ["O", "4e", 0.2991, 0.5909, 0.2281], ["O", "4e", 0.4799, 0.2412, 0.2428], ["O", "4e", 0.4988, 0.0979, 0.9119], ["O", "4e", 0.5063, 0.5745, 0.1065]], "relaxed_in": "r²SCAN", "starting_structure": "a measured one from the Crystallography Open Database"}, "values": {"host_band_gap_eV": 4.37, "stable_charges": null, "transition_levels": [{"charges": "+1/0", "above_valence_band_eV": null, "below_conduction_band_eV": null}]}, "ground_state": {"method": "r²SCAN", "program": "our DFT code", "energy_above_hull_meV_per_atom": 1, "magnetic_order": "none"}, "notes_on_the_results": {"notes": ["Charges from +1 to −1 were calculated, in a supercell of 136 atoms whose images lie 9.9 Å apart. There, at one mean-value k-point, away from Γ, VASP relaxed 60 defect structures with PBEsol, and then, with r²SCAN, the best at each charge that the defect held. A relaxation stops, often at its first step in the second functional, once it is predicted to gain under 4 meV more in the first or 8 meV in the second, and that gain is counted. One that runs out of steps may have up to 50 meV left. The size correction (after Kumagai and Oba) uses a static permittivity of 41 to 60 by axis. Each of three sites of Ti had its own search through the charges. The numbers here are for the site Ti4, on which the defect costs least in r²SCAN, to within 0.05 eV, at a charge of 0. Of the five sites that Ti has, only three were calculated.", "VASP then relaxed the perfect cell and two of the defect's structures in HSE06, on the same lattice. The perfect cell's atoms moved by up to 0.05 Å, which gained 0.20 eV, and the defect's structures were given the same moves beforehand. The valence-band top is the perfect cell's highest level, moved by r²SCAN's step from its k-point to the true top. The gap of 4.37 eV is HSE06's by our DFT code on r²SCAN's structure, plus the 0.08 eV by which relaxing widened it at the cell's k-point.", "The study in r²SCAN has these doubts. An electron traps itself beside it by 0.45 eV, and in the perfect crystal by 0.36 eV, so the defect hardly binds it, and the energy and levels at a charge of 0 aren't counted. The hybrid started only from its structures, so a level beside a charge of 0 isn't settled here either.", "With r²SCAN, VASP also relaxed the states that are stable or nearly so in a larger supercell, of 272 atoms whose images lie 15.3 Å apart, and corrected them likewise. That changed their energies by 0.00 eV at +1 and 0.00 eV at 0. HSE06 wasn't run in that cell, and its energies at those charges are given the same changes.", "As the Fermi level rises through the gap, the defect's charge seems to go from +1 to 0. (+1/0) isn't settled, and came out 3.86 eV above the valence-band top and 0.51 eV below the conduction-band bottom. No negative state was found to be stable in the gap (but no starting structure put a second electron into the first one's distortion).", "Counting from the valence-band top, the study from r²SCAN's energies, in HSE06's gap of 4.29 eV on r²SCAN's structure, has (+1/0) at 3.83 eV. That study's energy at a charge of 0 isn't plain r²SCAN's, whose self-interaction tends to spread a carrier. The trapped electron's energy is taken from its orbital, as calculated in the same structure without that carrier. Not all of that study's levels are settled.", "At a charge of +1, it has 6 O at 1.91 to 2.08 Å, where Ti had 6 O at 1.85 to 2.11 Å. At a charge of 0, with one unpaired electron and 80% of the atoms' spin on one Ti, it has 6 O at 1.90 to 2.11 Å, where Ti had 6 O at 1.85 to 2.11 Å.", "The defect's own relaxation in HSE06 gained 0.01 eV at +1 and 0.04 eV at 0. With self-interaction taken out, the study in r²SCAN traps an electron 0.45 eV from the conduction-band bottom, at a charge of 0. Methods can differ by half an eV or more on such a carrier, even on one structure.", "The following capture's numbers are only for information, and aren't settled, since its level isn't. At a charge of 0 the defect can capture a hole from the valence-band top, which frees 3.86 eV. The atoms then move, by 1.7 amu^½ Å in mass-weighted distance, and give 1.02 eV to phonons, so the emission peaks at 2.84 eV. Of that relaxation, 0.25 eV is the correction for the cell's size, mostly for the ions' polarisation beyond it. The motion and its forces are only those within the cell. By the forces that set off that motion, the phonons' mean energy is 80 meV, and so the Huang–Rhys factor is 13. That makes the band 0.67 eV wide at half its height in the cold, and 0.70 eV at 300 K. The two states' parabolas cross 2.0 eV up, which is the classical barrier to capture without light. Any error in HSE06's gap passes into these energies.", "Where Nb has a partly filled d or f shell, its levels are less sure, since its starting structures and spins come from semilocal functionals, and a hybrid too can misplace such a shell. At a charge of −1 the extra electrons spread widely from each of the search's usual starting structures that settled in PBEsol, whose conduction band lies too low. So four distorted starting structures were relaxed again at a k-point where that band lies 0.13 eV higher. None gave a settled structure with those electrons localised in the gap. A DX centre isn't ruled out.", "The levels on the other sites are only for information, and are from r²SCAN's energies in the first supercell, counted from HSE06's valence-band top. On Ti3 it costs 0.19 eV more in mid-gap, and has (+1/0) at 3.76 eV. On Ti5 it costs 0.38 eV more in mid-gap, and has (+1/0) at 3.79 eV; (0/−1) at 3.84 eV."]}, "run_times": {"this_property": ["Our DFT code, r²SCAN single point (68 atoms, 12 k-points): 27 s on 4 vCPUs (Intel Xeon 6975P-C).", "Our DFT code, HSE06 single point with band energies (68 atoms, 8 k-points, bands at 4 k-points): 9.8 min on 32 vCPUs (Intel Xeon).", "Our DFT code, r²SCAN single point with band energies (68 atoms, 24 k-points, bands at 4 k-points): 56 s on 4 vCPUs (AMD EPYC 9R45).", "Our DFT code, r²SCAN DFPT Γ-point phonons, permittivity and Born charges with their ground state (68 atoms, 12 k-points, further k-points of its own for the field's response): 8.8 min on 16 vCPUs (AMD EPYC).", "pydefect, finite-size charge corrections, 86 runs: 2 to 11 s each on 4 vCPUs (AMD EPYC), summing to 4.9 min.", "Its runs, timed or not, include those on the perfect crystal, and the semilocal search for the defect's structures."]}}